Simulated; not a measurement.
{"material": "amorphous Si₈₉Ge₁₁ oxide", "family": "silicate glasses and oxynitrides", "design": {"base": "Si", "second": "Ge", "second_percent": 11, "third": null, "third_percent": 0, "fourth": null, "fourth_percent": 0, "nitrogen": 0}, "nominal_atomic_percent": {"Ge": 3.67, "O": 66.67, "Si": 29.67}, "method": "One cell of this glass, which learned potentials quenched from the melt and DFT then relaxed. One cell's values scatter about the glass's. Springs kept the hot anions from pairing. So fast a quench leaves more disorder than a real glass has, and the composition may really crystallise or unmix. VASP then calculated the cells in r²SCAN+rVV10 at one k-point, without spin. A cell counts as relaxed if no force is over 0.15 eV/Å. A learned potential proposes how the ions follow a strain or a field, and directions in which it slides are pinned. That can leave one cell's modulus a fifth too high. The moduli are Voigt's averages, an upper bound. Neighbours are counted within 1.32 times the cation's usual distance to its three nearest anions, and their means are over the cations. The mean bond length averages each kind of bond's median. The formation energy is from the elements' crystals and molecules, whose runs had their own cutoff and k-meshes, with no correction. The electrons' responses are plain r²SCAN's. The spectrum is of independent electrons on a finer mesh, with the empty bands raised by HSE06's shift. Tauc's line is fitted where α is 30,000 to 100,000 per cm, and no gap is given where it ends well below the cells' lowest transitions. The index is at 633 nm, from ε∞ in a finite field, with that spectrum's dispersion.", "check_against_measurements": {"summary": "Against measurements on dense films and bulk glasses of oxides and oxynitrides, this method's mean error, and its root-mean-square error in a change, were: density 1% low and 5% (45 cases); Young's modulus 18% low and 21% (29 cases); index 1% high and 3% (34 cases); dielectric constant κ 3% low and 37% (76 cases); Tauc gap 13% low and 23% (31 cases, and 1 with no value). Over amorphous materials of all sorts, they were 1% high and 2% for 50 bond lengths, and 1% high and 13% for 53 coordination numbers. No formation energy or thermal conductivity was compared.", "properties": {"density": {"bar": "met", "least_change_taken_as_resolved": "12%"}, "Young's modulus": {"bar": "missed, with an error in a change of 21% (23% among films), against a bar of 11% and 64% for predicting no change", "least_change_taken_as_resolved": "26%"}, "refractive index": {"bar": "missed, with an error in a change of 4.1% among films, against a bar of 3.5% and 19% for predicting no change", "least_change_taken_as_resolved": "7%"}, "dielectric constant κ": {"bar": "missed, with an error in a change of 37% (45% among films), against a bar of 15% and 90% for predicting no change", "least_change_taken_as_resolved": "45%"}, "Tauc gap": {"bar": "missed, with an error in a change of 23%, against a bar of 9% and 39% for predicting no change", "least_change_taken_as_resolved": "26%"}, "mean bond length": {"bar": "missed, with an error in a change of 2.7% among films, against a bar of 2% and 22% for predicting no change", "least_change_taken_as_resolved": "4%"}, "mean coordination number": {"bar": "missed, with an error in a change of 13% (15% among films), against a bar of 10% and 69% for predicting no change", "least_change_taken_as_resolved": "17%"}}}, "atoms_in_the_cell": {"Ge": 4, "O": 68, "Si": 30}, "density_g_per_cm3": 2.466, "youngs_modulus_gpa": 68.63, "mean_coordination": 4.0, "mean_bond_length_angstrom": 1.636, "formation_energy_ev_per_atom": -2.832, "static_dielectric_constant": 4.027, "refractive_index": 1.492, "tauc_gap_ev": 6.779, "bulk_modulus_gpa": 34.725, "shear_modulus_gpa": 29.314, "electronic_dielectric_constant": 2.202, "hse06_gap_between_levels_at_gamma_ev": 6.87, "failures": [], "structure_from_the_learned_potential": {"cubic_cell_side_angstrom": 11.476, "positions_angstrom": {"Ge": [[3.197, 8.588, 3.633], [4.932, 11.317, 0.1], [7.033, 5.826, 5.761], [10.533, 4.203, 0.431]], "O": [[2.006, 0.986, 4.192], [6.204, 7.418, 1.824], [8.283, 9.05, 8.175], [4.365, 5.41, 9.821], [10.741, 10.15, 10.619], [5.845, 1.757, 6.387], [1.619, 3.159, 5.559], [0.519, 3.599, 1.155], [3.211, 11.421, 0.04], [8.193, 2.943, 6.409], [7.181, 9.741, 2.377], [6.387, 2.872, 8.542], [9.337, 8.235, 0.263], [4.898, 8.006, 9.002], [8.621, 5.303, 5.28], [5.844, 10.153, 7.849], [10.629, 10.245, 5.868], [11.152, 1.341, 6.121], [0.534, 5.515, 8.314], [7.357, 6.862, 7.125], [9.968, 1.072, 10.149], [7.937, 0.704, 2.141], [1.217, 0.294, 9.957], [3.622, 6.377, 7.359], [5.363, 9.648, 0.479], [7.876, 0.207, 8.715], [9.736, 10.358, 1.619], [6.016, 0.938, 3.927], [6.094, 4.47, 6.372], [10.608, 3.799, 5.733], [1.255, 7.52, 6.813], [10.072, 7.122, 7.427], [1.602, 11.128, 6.481], [3.158, 7.35, 4.885], [4.735, 9.194, 3.097], [1.799, 9.353, 10.836], [8.854, 3.243, 3.756], [3.58, 8.938, 6.937], [7.956, 10.848, 6.332], [2.272, 9.882, 4.297], [5.327, 0.843, 1.44], [1.076, 6.993, 0.148], [11.214, 7.71, 2.224], [7.461, 1.923, 10.668], [10.939, 4.053, 10.21], [1.533, 5.689, 2.351], [8.759, 8.485, 5.626], [5.45, 0.581, 10.06], [9.174, 3.337, 1.112], [10.055, 5.826, 0.845], [10.98, 11.143, 8.176], [8.984, 10.673, 4.01], [3.474, 10.347, 9.107], [4.75, 3.011, 10.566], [7.58, 5.167, 2.302], [6.512, 6.633, 4.291], [2.191, 3.892, 9.704], [8.701, 7.368, 2.688], [2.388, 8.124, 2.175], [3.072, 4.37, 0.599], [8.235, 10.74, 11.054], [2.55, 7.182, 9.556], [0.449, 2.988, 7.966], [2.357, 3.31, 2.939], [4.049, 2.548, 4.698], [4.059, 0.034, 5.506], [6.729, 2.89, 2.208], [0.171, 7.946, 9.252]], "Si": [[3.58, 4.157, 10.539], [4.469, 9.395, 8.23], [0.248, 2.831, 6.365], [11.119, 11.454, 9.735], [5.831, 9.001, 1.911], [8.144, 3.662, 2.338], [0.007, 11.337, 6.668], [9.079, 10.064, 5.457], [7.248, 6.643, 2.818], [6.48, 1.328, 2.435], [8.658, 7.848, 7.125], [8.455, 10.714, 2.529], [5.985, 2.141, 9.941], [6.65, 3.028, 6.948], [2.426, 10.731, 10.297], [1.185, 7.146, 1.76], [7.446, 10.421, 7.808], [1.892, 4.241, 1.724], [9.499, 9.835, 0.107], [4.996, 1.301, 5.115], [0.677, 4.116, 9.112], [0.138, 7.025, 7.91], [9.071, 3.756, 5.286], [8.378, 0.659, 10.187], [2.502, 11.225, 5.131], [3.937, 6.69, 8.939], [9.813, 7.276, 1.509], [1.366, 7.902, 10.334], [2.861, 7.539, 6.478], [2.475, 2.536, 4.33]]}}, "structure_relaxed_by_dft": {"cubic_cell_side_angstrom": 11.436, "positions_angstrom": {"Ge": [[3.199, 8.548, 3.609], [4.908, 11.275, 0.102], [6.99, 5.809, 5.749], [10.491, 4.18, 0.43]], "O": [[2.012, 0.967, 4.178], [6.178, 7.386, 1.808], [8.261, 9.044, 8.151], [4.361, 5.389, 9.795], [10.688, 10.11, 10.554], [5.836, 1.724, 6.392], [1.636, 3.143, 5.552], [0.524, 3.572, 1.136], [3.186, 11.398, 0.055], [8.174, 2.938, 6.404], [7.168, 9.716, 2.346], [6.371, 2.874, 8.532], [9.287, 8.193, 0.252], [4.905, 7.982, 8.965], [8.582, 5.298, 5.264], [5.824, 10.141, 7.807], [10.598, 10.186, 5.842], [11.115, 1.334, 6.064], [0.522, 5.488, 8.266], [7.312, 6.845, 7.116], [9.929, 1.088, 10.14], [7.923, 0.72, 2.105], [1.207, 0.308, 9.92], [3.628, 6.34, 7.326], [5.335, 9.603, 0.462], [7.844, 0.241, 8.694], [9.72, 10.319, 1.597], [6.034, 0.901, 3.929], [6.06, 4.442, 6.35], [10.584, 3.806, 5.719], [1.254, 7.489, 6.771], [10.028, 7.103, 7.379], [1.599, 11.077, 6.469], [3.166, 7.306, 4.855], [4.733, 9.179, 3.091], [1.781, 9.324, 10.812], [8.826, 3.223, 3.754], [3.57, 8.906, 6.906], [7.945, 10.844, 6.31], [2.253, 9.823, 4.279], [5.301, 0.828, 1.452], [1.073, 6.948, 0.134], [11.18, 7.712, 2.204], [7.418, 1.928, 10.671], [10.885, 4.042, 10.165], [1.496, 5.665, 2.358], [8.688, 8.465, 5.596], [5.434, 0.569, 10.021], [9.136, 3.31, 1.111], [10.023, 5.799, 0.862], [10.922, 11.136, 8.138], [8.956, 10.664, 3.988], [3.464, 10.312, 9.086], [4.704, 2.981, 10.536], [7.565, 5.153, 2.309], [6.47, 6.623, 4.283], [2.174, 3.888, 9.677], [8.671, 7.358, 2.695], [2.408, 8.081, 2.141], [3.064, 4.385, 0.61], [8.187, 10.701, 11.017], [2.553, 7.171, 9.505], [0.448, 2.951, 7.944], [2.354, 3.29, 2.933], [4.063, 2.512, 4.681], [4.059, 11.433, 5.489], [6.683, 2.89, 2.228], [0.169, 7.921, 9.206]], "Si": [[3.56, 4.149, 10.513], [4.46, 9.369, 8.198], [0.255, 2.819, 6.339], [11.07, 11.43, 9.698], [5.818, 8.971, 1.894], [8.111, 3.644, 2.339], [0.003, 11.296, 6.633], [9.045, 10.037, 5.427], [7.218, 6.626, 2.816], [6.462, 1.321, 2.434], [8.613, 7.832, 7.102], [8.441, 10.69, 2.504], [5.954, 2.135, 9.918], [6.63, 3.01, 6.937], [2.408, 10.701, 10.27], [1.18, 7.121, 1.745], [7.423, 10.416, 7.782], [1.883, 4.226, 1.727], [9.457, 9.791, 0.091], [5.003, 1.263, 5.109], [0.666, 4.097, 9.074], [0.132, 7.0, 7.863], [9.045, 3.752, 5.277], [8.34, 0.674, 10.174], [2.498, 11.163, 5.116], [3.943, 6.666, 8.904], [9.775, 7.255, 1.51], [1.363, 7.874, 10.289], [2.86, 7.499, 6.446], [2.486, 2.516, 4.318]]}}, "run_times": ["melt and quench on the learned potential PET-MAD-S 1.6 (with VASP's single points, to correct its pressure), 6 runs (99 to 102 atoms): 4,852 to 7,692 s each on 4 vCPUs (AMD EPYC).", "r²SCAN+rVV10 relaxation in VASP, 6 runs (99 to 102 atoms): 429 to 1,337 s each on 16 vCPUs (AMD EPYC, Intel Xeon).", "r²SCAN response to a field in VASP, 4 runs (99 to 102 atoms): 747 to 2,047 s each on 16 vCPUs (AMD EPYC, Intel Xeon).", "r²SCAN+rVV10 force constants in VASP, 4 runs (99 to 102 atoms): 870 to 1,333 s each on 16 vCPUs (AMD EPYC, Intel Xeon).", "r²SCAN+rVV10 elastic constants in VASP, 6 runs (99 to 102 atoms): 1,480 to 2,246 s each on 16 vCPUs (AMD EPYC, Intel Xeon).", "HSE06 levels in VASP, 4 runs (99 to 102 atoms): 151 to 197 s each on 16 vCPUs (AMD EPYC, Intel Xeon).", "r²SCAN optical spectrum in VASP, 4 runs (99 to 102 atoms): 364 to 738 s each on 16 vCPUs (AMD EPYC, Intel Xeon).", "r²SCAN response to a field in VASP (again, by damped steps, as the Born charges had missed their sum rule), 2 runs (99 to 102 atoms): 1,596 to 3,075 s each on 16 vCPUs (AMD EPYC)."]}